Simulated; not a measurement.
{"formula": "HgCdTeS", "space_group": "R3m", "property": "lattice thermal conductivity", "of": {"temperature_K": 600}, "method": {"name": "the phonons' Boltzmann equation with three-phonon, four-phonon and isotope scattering but none by electrons, and wave-like tunnelling between branches, on forces from r²SCAN+rVV10", "program": "The DFT code, phono3py 4.13 and FourPhonon 1.3, with our own scripts for the force constants", "known_error": "In our tests near 300 K, some in PBEsol, crystals that were too anharmonic for this method or had imaginary modes came out at 0.3 to 4 times the measured value."}, "notes": ["Hg and Cd are ordered here on sites with like surroundings, over which a real sample may mix them at random. The conductivity is the ordered model's. Scattering by disorder is left out, so the disordered alloy's may be several times lower, above all where it mixes unlike masses.", "The supercells' electrons are smeared by 0.2 eV, which weakens any anomaly that comes from the Fermi surface.", "Wavevectors q are in the reciprocal axes of the conventional cell.", "The values leave out spin–orbit coupling."], "caution": "Some of these results are doubtful; see the notes after them.", "structure": {"cell": {"a": 4.377, "c": 21.51}, "sites": [["Hg", "3a", 0, 0, 0], ["Cd", "3a", 0, 0, 0.482], ["Te", "3a", 0, 0, 0.6137], ["S", "3a", 0, 0, 0.1185]], "relaxed_in": "r²SCAN+rVV10", "starting_structure": "a calculated one from the Alexandria database"}, "values": {"conductivity_W_per_m_K": null}, "ground_state": {"method": "r²SCAN+rVV10", "program": "dft", "energy_above_hull_meV_per_atom": 85, "magnetic_order": "none"}, "notes_on_the_results": {"notes": ["The conductivity isn't settled, since in displacements as large as thermal motion's at 600 K the cubic forces are 36.2% of the harmonic ones, and we trust force constants of the lattice at rest only up to 30%. The fitted force constants give no imaginary phonon.", "Its phonons' widths are on average 27.0% of their frequencies, counting none as over 100%, where we trust this perturbation theory only up to 8%. Without four-phonon scattering, whose calculated rates are unsure once they are so high, the mean width would be 11.9%. The solution itself came to 0.40 W/(m K), as a mean over directions. That and the figures below may be far off, and count as no values. In our tests, crystals that were too anharmonic mostly came out at 0.4 to 0.9 times their measured conductivities, but CuI at 4 times. The force constants were fitted to the forces in 150 randomly displaced supercells, without the long-range forces of Born charges, which need a gap.", "By direction, the solution came to 0.46 W/(m K) in the plane of a and b, and 0.28 along c.", "In r²SCAN+rVV10 the crystal has no gap, or one of under 0.1 eV. Heat that electrons carry, which is most of a good metal's, is left out, and so is their scattering of phonons. In our test, InAs, InSb and black phosphorus, whose calculated gaps are under 0.1 eV, came within 13% of their measured conductivities. Cu, TiC and θ-TaN came within 15% of the lattice's part in published calculations that have that scattering, but W was 4 times as high. Al was about 2 to 3.5 times as high as published even without it. TiN, HfN, TaC and NbC, which were checked for their high values, were 4 to 9 times as high as published lattice parts.", "The heat capacity is 1.38 MJ/(m³ K). In displacements as large as classical thermal motion's, the cubic forces are 36% of the harmonic ones. The strongest bonds set that figure, which says little of a loosely held atom. Over all the modes, most of which carry little heat, the phonons' widths are on average 27.0% of their frequencies, and would be 11.9% without four-phonon scattering. Four-phonon collisions make 46% of the scattering of those that carry the heat.", "Half of the heat is carried by phonons below 54 cm⁻¹, and nine tenths below 95, in a spectrum that reaches 262 and whose widest gap runs from 155 to 210. Half is carried by free paths of over 1.9 nm, in modes that hold 4.2% of the heat capacity. Half is carried by phonons that are faster than 1.3 km/s, and half by those that live longer than 1.3 ps. These medians follow whichever modes still carry the heat, so more scattering can raise them.", "By frequency, in steps of 20 cm⁻¹ from zero, the shares of the heat are 13, 16, 29, 23, 11 and 4%, with 4% above 120. By branch, counted from the lowest at each wavevector, the first 6 carry 8, 7, 9, 24, 40 and 8%, and the other 6 together 4%.", "These are the 8 modes with the largest shares of the heat on this mesh of 3,249 wavevectors, each with its number of equivalent wavevectors, its frequency, speed and lifetime, and their joint share: branch 2 at q = (1/19, 0, 0), ×6, 7 cm⁻¹, 1.4 km/s, 16 ps, 1.5%; branch 1 at q = (1/19, 0, 0), ×6, 6 cm⁻¹, 1.4 km/s, 12 ps, 1.1%; branch 5 at q = (1/19, 2/19, 2/3), ×12, 55 cm⁻¹, 3.0 km/s, 1.6 ps, 0.9%; branch 5 at q = (1/19, 3/19, 2/3), ×12, 68 cm⁻¹, 2.8 km/s, 1.7 ps, 0.8%; branch 5 at q = (1/19, 1/19, 2/3), ×12, 43 cm⁻¹, 2.9 km/s, 1.4 ps, 0.8%; branch 5 at q = (1/19, 3/19, 1/3), ×12, 64 cm⁻¹, 2.9 km/s, 1.4 ps, 0.8%; branch 5 at q = (3/19, 1/19, 0), ×12, 62 cm⁻¹, 2.8 km/s, 1.5 ps, 0.8%; branch 5 at q = (1/19, 1/19, 1/3), ×12, 37 cm⁻¹, 3.1 km/s, 1.2 ps, 0.7%. The modes nearest Γ also stand for the longer waves that the mesh misses, so their shares, and those of the lowest frequencies, depend on the mesh. The four-phonon rates are sampled at random, so the lifetime and share of a mode that is scattered mostly that way can be far off.", "It would be 69% higher without four-phonon scattering, the same with one isotope of each element, and 1% lower by relaxation times, which treat every collision as resisting the flow. Tunnelling between modes gives 43% of it, or 0.17 W/(m K), which is left out of the shares of the heat above. In grains of 100 nm, whose walls scatter every phonon, it is 0.39 W/(m K), or 98% as much. Of the heat in those grains, tunnelling aside, half is carried below 55 cm⁻¹ and nine tenths below 96, and the lowest three branches carry 24%. With the bulk crystal's tunnelling, the conductivity within such a grain is 0.45 W/(m K) along a, 0.45 along b and 0.28 along c. Tunnelling isn't calculated again for the mean values without four-phonon scattering, with one isotope of each element and in grains, but is held at 0.17 W/(m K).", "By the fitted force constants, the lowest optical mode at Γ is 21 cm⁻¹, moving the atoms mostly perpendicular to c, with 56% of its kinetic energy on Cd, 25% on Hg and 13% on S; and the lowest mode of the waves that double the cell, at q = (0, 1/2, 1), is 1 cm⁻¹, moving the atoms mostly perpendicular to c, with 73% of its kinetic energy on Hg and 27% on Te. Under 40 cm⁻¹ the fit can be off by tens of cm⁻¹, and can hide a weak instability.", "At 600 K its phonons are strongly damped. Heat then also shifts their frequencies, which is left out, and can change the value by a third or more.", "Its harmonic spectrum, by frozen waves, leaves it unsettled whether any mode is imaginary. The lowest came out at 4i cm⁻¹ at q = (0, 1/2, 1).", "The remaining notes are on the crystal's structure and ground state.", "The ground state's bands, in r²SCAN+rVV10, touch or overlap only slightly, and that functional can close a real gap."]}, "run_times": {"this_property": ["Drawing of randomly displaced supercells: 1 s on 4 vCPUs (AMD EPYC).", "r²SCAN+rVV10 single point, 154 runs: from 10 s (16 atoms, 3×3×3 k-mesh) to 50 s (32 atoms, 60 k-points) on 16 vCPUs (AMD EPYC), summing to 61 min.", "phono3py and FourPhonon, phonon Boltzmann transport with three-phonon scattering and randomly sampled four-phonon processes, after a fit of force constants to given forces (4 atoms, 3,249 three-phonon q-points): 2.4 min on 16 vCPUs (Intel Xeon).", "Together these used 17 vCPU-hours."]}}